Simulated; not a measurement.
{"formula": "Fr2PoBr2Cl4", "space_group": "I4/mmm", "property": "refractive index and optical absorption", "method": {"name": "r²SCAN with spin–orbit coupling, by independent particles, with the shift that would give HSE06's gap without the coupling, and without excitons, local fields or phonons", "program": "dft", "known_error": "In our tests it missed 15 measured gaps of compounds of Tl, Pb or Bi by 0.4 eV on average, mostly too low, and eight refractive indices were 4% too high."}, "notes": ["Each transition is smeared by 0.1 eV, which limits how well an onset is placed.", "The remaining notes are on the crystal's structure and ground state.", "Nearly all the compounds of Fr and Po from which the hull is built are copies of like elements' compounds, so a missing competing phase is likelier than usual.", "Without spin–orbit coupling, the gap in r²SCAN+rVV10 of a compound of Pb, Bi or Po can be far wider than the real one, as it is in PbTe and Bi₂Te₃.", "With spin–orbit coupling a gap in r²SCAN+rVV10 is usually too narrow, so it needn't be nearer the real one than the gap without."], "structure": {"cell": {"a": 7.667, "c": 10.544}, "sites": [["Fr", "4d", 0, 0.5, 0.25], ["Po", "2a", 0, 0, 0], ["Br", "4e", 0, 0, 0.262], ["Cl", "8h", 0.2411, 0.2411, 0]], "relaxed_in": "r²SCAN+rVV10", "starting_structure": "a guess, made by putting other elements into another crystal's structure, with its cell estimated from like compounds, by learned potentials and a fit to DFT's volumes"}, "values": {"refractive_index_at_long_wavelengths": 2.05, "electronic_permittivity": 4.2, "refractive_index_at_589_nm": 2.21, "refractive_index_at_589_nm_by_polarisation": {"across c": 2.12, "along c": 2.38}, "birefringence_at_long_wavelengths": 0.147, "birefringence_at_589_nm": 0.253, "abbe_number": 6.0, "onset_of_direct_absorption_at_1_per_μm_eV": 2.97, "onset_above_band_gap_eV": 0.36, "onset_of_direct_absorption_at_10_per_μm_eV": 2.97, "direct_absorption_at_589_nm_per_μm": 0, "efficiency_of_an_ideal_solar_cell_0.5_μm_thick_by_direct_absorption_percent": 4.2}, "ground_state": {"method": "r²SCAN+rVV10", "program": "dft", "energy_above_hull_meV_per_atom": 3, "magnetic_order": "none"}, "notes_on_the_results": {"notes": ["Every transition is moved up by 0.47 eV, which without the coupling would make the least direct gap 3.92 eV, as in HSE06. The coupling narrows r²SCAN's least direct gap by 0.95 eV, to 2.50 eV, which the shift makes 2.97 eV. It narrows r²SCAN's band gap by 0.93 eV, and the same change turns the 3.54 eV in HSE06 into 2.61 eV.", "Up to 10 eV, the mean ε₂, smoothed by 0.1 eV, has peaks of 6.0 at 3.1 eV, 4.4 at 5.0 eV, 2.9 at 6.6 eV and 4.4 at 9.5 eV.", "Sunlight (AM1.5G) offers 4.9 mA/cm² above the band gap of 2.61 eV, of which a film 500 nm thick on a mirror, with no reflection at its front, absorbs 2.0 by direct transitions. With only the radiative loss of a perfect absorber with that gap, a film's efficiency would be 4.2%. With so indirect a gap a real film also absorbs with a phonon's help, as silicon does, and could be far more efficient.", "Without the coupling, by the same functional and shift, absorption would reach 1 per μm at 3.92 eV, which is 0.38 eV above its band gap of 3.54 eV; the index at 589 nm would be 2.08; the Abbe number would be 14.8; a film's efficiency would be 0.1%."]}, "run_times": {"this_property": ["r²SCAN single point, 2 runs (9 atoms): 5 s (3×3×3 k-mesh) and 19 s (5×5×5 k-mesh) on 4 vCPUs (Intel Xeon).", "r²SCAN single point with band energies, 2 runs (9 atoms, 3×3×3 k-mesh): 10 s (bands at 19 k-points) and 21 s (bands at 39 k-points) on 4 vCPUs (Intel Xeon).", "HSE06 single point with band energies (9 atoms, 16 k-points, bands at 2 k-points): 18 s on 16 vCPUs (Intel Xeon).", "r²SCAN+SOC single point with band energies (9 atoms, 3×3×3 k-mesh, with a search for the band edges over many further k-points): 1.7 min on 16 vCPUs (Intel Xeon).", "r²SCAN+SOC single point with independent-particle optics (9 atoms, 75 k-points, 4,800-point k-mesh for the optics, 108 empty bands): 30 min on 32 vCPUs (Intel Xeon).", "r²SCAN single point with independent-particle optics (9 atoms, 75 k-points, 4,800-point k-mesh for the optics, 54 empty bands): 3.5 min on 16 vCPUs (Intel Xeon).", "r²SCAN single point with independent-particle optics (9 atoms, 75 k-points, 54 empty bands, k·p interpolation between the k-points): 1.7 min on 4 vCPUs (Intel Xeon).", "Together these used 17 vCPU-hours."]}}